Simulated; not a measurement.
{"formula": "Cs4Pu3Si4O17", "space_group": "C2/m", "property": "band gap", "method": {"name": "HSE06, without phonons or spin–orbit coupling", "program": "dft", "known_error": "We have no test on such magnets, and in our tests on four magnetic dioxides of actinides HSE06 missed the measured gap by 0.3 eV on average."}, "notes": ["Spin–orbit coupling, which is left out, splits a partly filled f shell, and may change this gap markedly.", "Coordinates of k are in the reciprocal axes of the conventional cell.", "The remaining notes are on the crystal's structure and ground state.", "A partly filled 5f shell has several states in r²SCAN, and a calculation can end in one that is up to 0.1 eV per atom above the lowest, with another gap and another ranking of the magnetic orders.", "r²SCAN puts the filled 5f levels of plutonium too high and the empty ones too low, so the real gap may be much wider than r²SCAN's, as it was by 1.5 to 2 eV in our tests of three dioxides.", "r²SCAN can choose the wrong magnetic order, or give one to a crystal that really has none."], "caution": "The crystal's structure or ground state is in some doubt; see the notes after the results.", "structure": {"cell": {"a": 11.607, "b": 7.524, "c": 11.798, "beta": 107.73}, "sites": [["Cs", "4i", 0.3204, 0, 0.4833], ["Cs", "4i", 0.3508, 0, 0.0798], ["Pu", "2a", 0, 0, 0], ["Pu", "4i", 0.0491, 0, 0.6872], ["Si", "8j", 0.1615, 0.293, 0.2333], ["O", "2c", 0, 0, 0.5], ["O", "4i", 0.0914, 0, 0.8764], ["O", "4i", 0.386, 0, 0.786], ["O", "8j", 0.0935, 0.1993, 0.3194], ["O", "8j", 0.1246, 0.2022, 0.1021], ["O", "8j", 0.193, 0.2044, 0.7032]], "relaxed_in": "r²SCAN", "starting_structure": "a guess, made by putting other elements into another crystal's structure, and relaxing or resizing it with learned potentials"}, "values": {"band_gap_eV": 1.22, "gap_type": "direct", "valence_top_at": "zone-boundary point k = (0.5, 0.5, 0)", "conduction_bottom_at": "zone-boundary point k = (0.5, 0.5, 0)", "least_direct_gap_eV": 1.22, "band_gap_with_spin_orbit_eV": null}, "ground_state": {"method": "r²SCAN", "program": "dft", "energy_above_hull_meV_per_atom": 18, "band_gap_eV": 0.38, "band_gap_with_spin_orbit_eV": 0.29, "magnetic_order": "ferromagnetic", "kind_of_order_is_decided_in_this_method": false}, "notes_on_the_results": {"notes": ["Both edges belong to the majority spin.", "The conduction bands are as low at Γ, to within 0.01 eV.", "HSE06 with spin–orbit coupling isn't set up here for magnets. The change that the coupling makes in r²SCAN would leave a gap of 1.12 eV, but what it does to this partly filled shell there needn't hold in HSE06.", "The remaining notes are on the crystal's structure and ground state.", "The ground state's moments on plutonium are the spins alone, without the orbital moments that spin–orbit coupling brings. The real moments on plutonium, and their order, may be quite different, or they may vanish.", "The magnetic order is undecided, since an order that lay near or below parallel spins in rougher runs has no final run on this structure.", "A distortion to a lower symmetry shifts atoms by up to 0.03 Å, which is averaged out in the structure that is given."]}, "run_times": {"this_property": ["HSE06 single point with band energies (28 atoms, 18 k-points, bands at 11 k-points, spin-polarised): 1.7 h on 16 vCPUs (Intel Xeon).", "PBEsol+U single point, with its SCF unconverged (28 atoms, 8 k-points, spin-polarised): 53 s on 4 vCPUs (AMD EPYC).", "PBEsol+U single point, 2 runs (28 atoms, 8 k-points, spin-polarised): 4.1 to 7.8 min each on 4 vCPUs (Intel Xeon).", "PBEsol+U search for the lowest filling of the orbitals (28 atoms, 8 k-points, spin-polarised, light settings): 13 min on 4 vCPUs (Intel Xeon).", "HSE06 single point with band energies, with its SCF unconverged, 2 runs (28 atoms, 18 k-points, bands at 11 k-points, spin-polarised): 5.3 to 11 min each on 16 vCPUs (Intel Xeon).", "Together these used 34 vCPU-hours."]}}